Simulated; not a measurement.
{"material": "amorphous As₂₂Se₇₈", "nominal_atomic_percent": {"As": 22.0, "Se": 78.0}, "how_its_cells_were_made": "A learned potential (a NEP) cooled 6 melts of about 100 atoms (starting temperature 1200 K) at 0.7 K/ps, under 0.3 GPa, and another, PET-MAD, annealed them. VASP, in r²SCAN+rVV10 without spin, then relaxed each glass's atoms and volume at 0 K. The melts were cooled under a load, which was chosen to bring six trial glasses near their measured densities. So fast a quench leaves more disorder than a real glass has, and the composition may really crystallise or unmix.", "cell": "Number 3 of 6. One cell's values scatter about the glass's.", "atoms_in_the_cell": {"As": 22, "Se": 78}, "structure": {"method": "A learned potential's quench, last relaxed in r²SCAN+rVV10 by our DFT code.", "cubic_cell_side_angstrom": 14.448, "positions_angstrom": {"As": [[13.64, 6.74, 9.27], [12.79, 10.24, 8.52], [0.89, 12.85, 14.26], [5.3, 3.59, 3.88], [6.61, 11.71, 3.27], [2.6, 2.37, 1.81], [11.01, 4.11, 14.05], [6.58, 0.5, 4.74], [8.72, 5.87, 6.23], [5.73, 6.23, 9.56], [12.16, 13.0, 4.81], [7.52, 14.36, 7.13], [0.09, 3.56, 12.85], [8.11, 5.2, 1.91], [13.5, 1.99, 1.85], [9.71, 12.12, 13.36], [11.84, 6.31, 4.6], [2.16, 9.94, 0.84], [4.7, 3.9, 7.27], [14.11, 3.3, 8.56], [13.49, 2.04, 4.85], [12.91, 8.77, 11.86]], "Se": [[11.81, 2.94, 9.05], [11.73, 9.43, 4.36], [3.81, 3.18, 9.42], [14.25, 8.44, 7.68], [7.53, 2.67, 4.33], [0.35, 13.39, 2.15], [2.45, 1.32, 14.07], [7.56, 12.01, 10.64], [10.93, 6.56, 6.84], [4.91, 1.86, 2.25], [10.33, 7.77, 3.45], [3.02, 11.14, 11.59], [5.69, 7.7, 6.09], [6.19, 10.43, 14.04], [4.43, 1.75, 6.45], [0.44, 7.46, 11.2], [10.51, 11.95, 6.29], [13.06, 3.83, 6.37], [0.52, 1.07, 9.03], [1.6, 14.15, 5.22], [0.1, 10.51, 14.2], [11.97, 12.94, 13.52], [12.84, 4.34, 2.26], [12.61, 4.98, 12.43], [3.09, 8.44, 13.64], [4.17, 12.87, 6.57], [3.15, 9.92, 9.58], [3.11, 10.85, 6.24], [5.75, 5.44, 2.36], [7.62, 10.46, 1.42], [6.94, 4.7, 10.95], [7.65, 7.64, 7.43], [2.4, 4.87, 6.84], [10.42, 6.5, 14.15], [0.63, 4.92, 0.38], [11.25, 0.98, 1.93], [2.58, 13.34, 10.87], [8.94, 3.18, 13.12], [2.39, 6.54, 8.41], [13.97, 11.48, 5.46], [7.93, 10.19, 4.6], [5.1, 8.41, 0.36], [13.08, 14.35, 9.82], [5.98, 8.08, 11.01], [4.24, 2.3, 12.87], [8.97, 4.79, 9.77], [13.1, 9.94, 2.51], [9.79, 9.88, 12.33], [9.15, 13.51, 11.48], [6.44, 12.22, 7.17], [4.67, 14.22, 10.23], [3.51, 5.26, 10.41], [0.91, 7.33, 4.11], [12.09, 1.67, 11.02], [14.25, 7.88, 2.12], [1.42, 2.02, 5.35], [7.32, 1.12, 9.04], [8.39, 2.91, 0.93], [13.47, 10.85, 10.75], [14.27, 11.97, 7.73], [6.68, 8.26, 4.02], [3.15, 12.13, 0.18], [3.17, 8.01, 3.84], [5.48, 9.72, 9.4], [8.13, 13.61, 3.37], [5.61, 0.54, 12.28], [2.89, 4.64, 0.97], [12.48, 0.4, 6.26], [9.16, 10.39, 10.12], [8.39, 3.94, 7.64], [3.04, 10.36, 3.87], [13.26, 1.79, 13.86], [10.94, 4.2, 3.78], [8.08, 6.48, 14.35], [11.83, 13.19, 1.43], [2.54, 13.56, 3.16], [9.72, 13.59, 7.74], [11.58, 7.74, 10.14]]}}, "density": {"method": "The volume that VASP's r²SCAN+rVV10 gave after the learned potential's quench.", "known_error": "It was about 4% under the measured density in 32 chalcogenide glasses and films.", "g_per_cm3": 4.3}, "thermal_conductivity": {"method": "Calculated by the harmonic theory of Allen and Feldman, in r²SCAN+rVV10 without spin, by our plane-wave PAW DFT code. That relaxed the cell's atoms again at its volume, to 0.003 eV/Å, and found its force constants by perturbation theory, at 300 eV and Γ. They were interpolated to 4×4×4 wavevectors, with the long-ranged forces of the Born charges. A mode's diffusivity sums its couplings to the others by the heat flux, and we gave that sum's delta function a Gaussian's standard deviation of 0.36 meV, which is four spacings of the lower half of the modes. The modes have Bose–Einstein statistics, and the structure is frozen at every temperature. Anharmonicity, the long free paths of sound waves, any electrons' heat and a film's interfaces are left out.", "known_error": "It usually reads low, and it failed its check on changes. For about 35 chalcogenide glasses and films at room temperature, it gave a median of about 0.75 of the measured value, and 0.6 to 1.15 for eight in ten. Most bulk selenides read about 0.7, as did Ge₂Sb₂Te₅, the best-measured film, while one laboratory's films and two Te-rich glasses mostly read high. It followed the changes among bulk Ge–Ga–Se glasses, but among like tellurides it did worse than assuming none. Other temperatures are unchecked, and many such glasses soften or crystallise below 600 K.", "at_300_k_w_per_m_k": 0.13, "along_x_y_and_z_at_300_k_w_per_m_k": [0.136, 0.128, 0.125], "by_temperature_w_per_m_k": {"100 K": 0.119, "150 K": 0.125, "200 K": 0.128, "250 K": 0.129, "300 K": 0.13, "400 K": 0.131, "500 K": 0.131, "600 K": 0.131}}, "dielectric_response": {"method": "Perturbation theory in r²SCAN+rVV10 by our DFT code, on one shifted k-point, with the ions' part from the harmonic modes at Γ. One soft mode can dominate that part in a cell.", "known_error": "These weren't checked against measurements, and defect levels in a quenched cell's gap can inflate them. In 99 chalcogenide cells the electronic constant was a median 6% above that of a method in VASP, and the static one 9%. In this cell, the program warned that the k-points may be too few for this response.", "electronic_dielectric_constant": 7.89, "static_dielectric_constant": 10.6, "mean_born_charges_e": {"As": 1.76, "Se": -0.5}}, "run_times": ["r²SCAN+rVV10 relaxation, perturbation theory with a field and Allen–Feldman sums in our DFT code (100 atoms): 1,078 s on 16 vCPUs (AMD EPYC)."]}